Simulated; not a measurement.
{"formula": "NiIr4", "space_group": "I4/m", "property": "Bader charges", "method": {"name": "r²SCAN, with Bader's analysis of the density", "program": "our DFT code", "known_error": "In our tests on over 100 crystals, our DFT code's and VASP's mean charges of an element differed by 0.01 e in the median, and by about 0.3 e at most, in perchlorates, where our DFT code's match a calculation with all the electrons."}, "notes": ["A Bader charge is not an oxidation state: in a salt it's usually smaller, and in an alloy it also counts how the atoms share the space.", "Our own script averages the atoms' charges, and gives any maximum of the density on a bond between two like atoms of a non-metal or metalloid to those atoms.", "Electrons between the atoms, as in an electride, count as an atom's unless the density has a maximum there.", "The values leave out spin–orbit coupling.", "The remaining notes are on the crystal's structure and ground state.", "r²SCAN can give a metal moments that are too large, or that the real one lacks, and can choose the wrong order."], "structure": {"cell": {"a": 5.993, "c": 3.783}, "sites": [["Ni", "2a", 0, 0, 0], ["Ir", "8h", 0.2016, 0.3983, 0]], "relaxed_in": "r²SCAN", "starting_structure": "a calculated one from the Alexandria database"}, "values": {"mean_charges_e": {"Ni": 0.37, "Ir": -0.09}, "mean_basin_volumes_Å3": {"Ni": 9.5, "Ir": 14.6}}, "ground_state": {"method": "r²SCAN", "program": "our DFT code", "energy_above_hull_meV_per_atom": 17, "magnetic_order": "ferromagnetic"}, "run_times": {"this_property": ["Our DFT code, r²SCAN single point with Bader charges (5 atoms, 1,440 k-points, spin-polarised): 77 s on 4 vCPUs (AMD EPYC)."]}}